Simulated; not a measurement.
{"formula": "NiV2Se4S2", "space_group": "C2/m", "property": "optical response and colour of a metal", "method": {"name": "r²SCAN+rVV10", "program": "dft", "known_error": "In our tests on 21 metals, its reflectance near 633 nm missed the measured one by 4 percentage points in the median, but by 19 to 28 in copper, TiN and AuAl₂, and in an earlier test by 38 in VN."}, "notes": ["The spectrum is that of independent particles, without local fields or spin–orbit coupling. The free electrons' damping isn't calculated, but taken as 0.1 eV. The transitions between bands are smeared by 0.1 eV, and their lifetimes, which would smooth peaks and dips, are left out.", "A reflectance is a flat surface's at normal incidence, and the colour is that of its mirror reflection in daylight. They and ε are means over polarisations. The film is free-standing and has that mean ε, and the sunlight is AM1.5G. The sphere is far smaller than the wavelength, and a value for a range is a mean over photon energy.", "Local fields would change ε most for light polarised perpendicular to its layers.", "The lowest plasmon is taken as the first energy at which ε₁ rises through zero with an ε₂ under 2, or under 5 if that zero is sharp. The strongest peak of energy loss can lie far higher."], "values": {"unscreened_plasma_energy_of_free_electrons_eV": 2.11, "least_unscreened_plasma_energy_over_polarisations_eV": 0.61, "polarisation_of_plasmon_and_onset": "in the direction in which the crystal conducts best", "lowest_plasmon_eV": 7.2, "interband_onset_eV": null, "reflectance_percent": {"450 nm": 42, "550 nm": 41, "633 nm": 42, "650 nm": 42}, "permittivity_at_633_nm": {"ε1": 10, "ε2": 14}, "interband_ε2": {"0.5 eV": 8.0, "0.75 eV": 13, "1 eV": 14, "1.25 eV": 12, "1.5 eV": 13, "2 eV": 14, "3 eV": 13, "5 eV": 8.5}, "colour_CIELAB": {"L*": 70, "a*": 2, "b*": -1, "C*": 2}, "sunlight_absorbed_by_an_opaque_piece_percent": 57, "daylight_through_a_10_nm_film_percent": 32, "width_of_hyperbolic_range_eV": 0.1, "absorption_of_a_small_sphere_in_water_um2_per_um3": {"400 to 700 nm": 11, "700 to 1350 nm": 4.0}, "mean_interband_ε2_from_800_to_2500_nm": 12}, "structure": {"cell": {"a": 12.173, "b": 3.167, "c": 9.742, "beta": 116.1}, "sites": [["Ni", "2a", 0, 0, 0], ["V", "4i", 0.3302, 0, 0.7183], ["Se", "4i", -0.0016, 0, 0.2358], ["Se", "4i", 0.3351, 0, 0.4525], ["S", "4i", 0.1978, 0, 0.1218]], "relaxed_in": "r²SCAN+rVV10", "starting_structure": "a calculated one from the Open Quantum Materials Database"}, "ground_state": {"method": "r²SCAN+rVV10", "program": "dft", "energy_above_hull_meV_per_atom": 96, "magnetic_order": "none"}, "notes_on_the_results": {"notes": ["The free electrons' plasma energy is 2.11 eV (3.3 along b, 1.3 at 39° from c and 0.6 at 13° from a). The plasmon is given for light polarised in the direction in which the crystal conducts best. That polarisation's ε₁ first rises through zero at 0.61 eV, but with an ε₂ of 25 that is too damped to count as a plasmon. The lowest zero that is sharp, or has little loss, is the plasmon at 7.20 eV.", "Up to 8 eV, the mean ε₂ of the transitions between bands has local peaks of 15 at 0.9 eV and 15 at 2.8 eV. For light polarised in the direction in which the crystal conducts best, the ε₂ of the transitions between bands is already over 1 at 0.3 eV, the lowest energy that is looked at, so no onset is given. A clear window, in which it stays under 1 just above the plasmon, is looked for only where the plasmon lies under 5 eV.", "At 633 nm, by axis, ε is 4.0 + 14i along b, 12 + 7.9i at 16° from a and 15 + 19i at 10° from c. Depending on the polarisation, the reflectance runs from 35 to 49%, a contrast of 14 points.", "The absorption of a small sphere of it in water has no strong, clear peak between 0.5 and 5 eV, but rises to 55 μm² per μm³ by 5 eV. The sphere's plasmon needs ε₁ near −3.5 and a small ε₂.", "From 0.3 eV, the lowest energy that is looked at, to 0.40 eV the crystal is hyperbolic: ε₁ is negative for one polarisation and positive for another, and in both larger in size than ε₂. The loss matters least at 0.30 eV, where ε is −78 + 46i along b and 9.0 + 2.6i at 3° from a. Its upper end is set by the negative ε₁, and just beyond it ε is −27 + 28i along b."]}, "run_times": {"this_property": ["r²SCAN+rVV10 single point with independent-particle optics (9 atoms, 400 k-points, 126 bands, k·p interpolation between the k-points): 52 s on 16 vCPUs (AMD EPYC)."]}}